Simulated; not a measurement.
{"formula": "Ca2Zn2As3", "space_group": "C2/m", "property": "effective masses", "method": {"name": "r²SCAN without spin–orbit coupling or phonons, as the bare bands' conductivity masses, averaged over each edge's carriers at 300 K", "program": "The DFT code and BoltzTraP2 26.3.1", "known_error": "In our tests against HSE06 with spin–orbit coupling, r²SCAN's mean masses were 8% off for the electrons of 12 semiconductors and 13% off for the holes of nine, which were mostly too light."}, "notes": ["A carrier's mass is the harmonic mean over directions.", "The distance to the next band is the least at one k-point, among the states within 0.1 eV of the edge.", "Coordinates of k are in the reciprocal axes of the conventional cell."], "caution": "The crystal's structure or ground state is in some doubt; see the notes after the results.", "structure": {"cell": {"a": 15.58, "b": 4.171, "c": 11.551, "beta": 125.96}, "sites": [["Ca", "4i", 0.1076, 0, 0.4535], ["Ca", "4i", 0.234, 0, 0.8345], ["Zn", "4i", 0.0888, 0, 0.1552], ["Zn", "4i", 0.4579, 0, 0.1871], ["As", "4i", 0.1176, 0, 0.9643], ["As", "4i", 0.3443, 0, 0.6934], ["As", "4i", 0.4187, 0, 0.3747]], "relaxed_in": "r²SCAN", "starting_structure": "a calculated one, made by putting other elements into a structure from the Materials Project or the Crystallography Open Database and relaxing it with the learned potential PET-OMat"}, "values": {"electron_mass_mₑ": 0.31, "electron_masses_by_direction_mₑ": {"along b": 0.22, "at 15° from the normal to the ab plane": 0.24, "at 15° from a": 1.2}, "electron_density_of_states_mass_mₑ": 0.57, "effective_density_of_conduction_states_at_300_K_per_cm3": 1.1e+19, "conduction_bottom_at": "near k = (0.2, 0, 0.2)", "distance_to_the_next_conduction_band_eV": 0.33, "hole_mass_mₑ": 0.38, "hole_masses_by_direction_mₑ": {"along b": 0.16, "at 3° from the normal to the ab plane": 0.63, "at 3° from a": 3.0}, "hole_density_of_states_mass_mₑ": 0.97, "effective_density_of_valence_states_at_300_K_per_cm3": 2.4e+19, "valence_top_at": "near k = (0.5, 0, 0.13)", "distance_to_the_next_valence_band_eV": 0.33}, "ground_state": {"method": "r²SCAN", "program": "dft", "energy_above_hull_meV_per_atom": 8, "magnetic_order": "none"}, "notes_on_the_results": {"notes": ["The remaining notes are on the crystal's structure and ground state.", "In r²SCAN, a gap as narrow as this crystal's is often half the real one, or less."]}, "run_times": {"this_property": ["r²SCAN single point with band energies, 6 runs (14 atoms, 80 k-points): from 13 s (bands at 55 k-points) to 24 s (bands at 247 k-points) on 16 vCPUs, summing to 1.9 min.", "r²SCAN single point with band energies (14 atoms, 80 k-points, bands at 1 k-point): 22 s on 4 vCPUs (AMD EPYC).", "BoltzTraP2, band interpolation and Boltzmann transport (14 atoms, 4 bands, 635 irreducible k-points): 34 s on 4 vCPUs (AMD EPYC).", "Together these used 35 vCPU-minutes."]}}